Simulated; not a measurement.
{"fragment": "H", "formula": "H", "covered_by": "Cl*, 6 in the cell, or 6.6 a nm²", "face": "CoAl(110)", "about": "Part of a network of reactions for the thermal atomic layer deposition of CoAl on itself. The slab was cut from the crystal at rev-vdW-DF2's lattice (a = 2.839 Å), and is 6.2 Å thick, with its lowest 50% of atoms held and Al and Co outermost. It's the face that NiAl and RhAl have lowest in rev-vdW-DF2, and its surface energy is 5% above that of CoAl's own lowest, (210), at the middle of the film's range of chemical potentials. In rev-vdW-DF2's tests of this slab with Cl, CO and an adatom, a finer k-mesh than the energies' moved an energy of adsorption by up to 0.02 eV (0.8%), a wider cell (where the site was the same) by 0.006 eV (0.3%), and more held layers by 0.04 eV (1.9%), where the percentages are of those energies' mean size. The clean slab has no moment in rev-vdW-DF2, but r²SCAN+rVV10 has a magnetic state that is 41 meV an atom lower, which isn't used.", "method": "Plane-wave PAW DFT in our DFT code. rev-vdW-DF2 made the structures and vibrations, from starts that learned potentials proposed, and r²SCAN+rVV10, optB88-vdW and RPBE are single points on those structures. optB88-vdW is close kin to rev-vdW-DF2, so their agreement shows little. RPBE has no dispersion, so it binds large fragments too weakly, to the slab and to each other. A star marks what is adsorbed. Energies are electronic, with no zero-point energy unless they say so. PET-MAD ran with D3 dispersion. The slab is Al32Co32, with its lowest 32 atoms held, in a cell of 0.91 nm² by 22.5 Å, with a dipole correction. Its k-mesh is 2×2 shifted for structures and 3×3 shifted for energies, which are extrapolated from a Gaussian smearing of 0.2 eV. Each energy had a search for lower electronic states. rev-vdW-DF2's also tested for a magnet, and the other methods have spin only where it found one. In a bond or a structure the slab's atoms are marked (s) and the layer's (l), and z is from the slab's highest atom under the layer alone. Atoms count as bonded within 1.22 times the sum of their covalent radii plus 0.1 Å, and hollows of different stacking aren't told apart. Wavenumbers are with the slab held still, so by the reduced mass the stretch of a bond to one of its atoms is too low, by up to about half where that atom is much the lighter. The layer is held still too, so the stretch of a heavy atom's bond to one of its light atoms can be several times too low. The layer's copies are spectators, and whatever the equation names is added to them. Every structure has that same count, which stay whole on the slab but are arranged anew, and its energy is taken against the layer alone, as its own search arranged it, which needn't be the lowest way. What is added can squeeze the spectators into the rest of a small cell, which can cost more than on a wide face at this coverage. Only a metal atom that is added, bare or in a complex, may bond to spectators, and not if one of its ligands is their like. Any other bond to one counts as another species, and so as another step. Whether such a layer would form, or last at a process's temperature, isn't tested here.", "the_layer_alone_in_rev-vdW-DF2": {"copies_by_their_bonds": {"Cl to 2 Al and 1 Co": 2, "Cl to 1 Al and 2 Co": 2, "Cl to 1 Al and 1 Co": 2}}, "known_errors": ["Against 9 binding energies of H, O and small molecules on Ru, Rh and Ir, derived from measurements, the mean absolute error was 0.33 eV (29% of the mean size) in rev-vdW-DF2, 0.49 (43%) in r²SCAN+rVV10, 0.33 (29%) in optB88-vdW and 0.29 (25%) in RPBE. In rev-vdW-DF2, all of them were too strong. RPBE's error is mostly that of NH₃ and two alkanes, which it binds too weakly or not at all. In rev-vdW-DF2, 7 differences between them of over 0.2 eV (0.61 on average) were 25% off, and 100% had the right sign. So rev-vdW-DF2 missed our pass mark (0.2 eV and 25%, with differences under 50% off and 85% right in sign). Trends between faces are barely tested. No measured case had a halogen, a precursor or a large ligand, or was on Mo or a compound.", "That check is of clean faces. Among spectators only two values were checked, water's binding among O on Ru and CO's barrier to burning among O on Rh (with 0.44 of a layer, against the measured 0.5), and the mean absolute error was 0.18 eV (20% of the mean size) in rev-vdW-DF2, 0.33 (37%) in r²SCAN+rVV10, 0.18 (21%) in optB88-vdW and 0.27 (30%) in RPBE. These are too few for a pass.", "A lower arrangement may exist. A fragment that is no step's reactant has seldom had such a start.", "Of 161 random states and tops on covered faces, a search twice as long from another seed found one lower by over 0.1 eV for 29 (18%), by 1.12 eV at most, and only a higher one for 25. It found one for 1 of the 2 that had none.", "In 14 random cases with no spin in the narrower cells, VASP's r²SCAN+rVV10 gave the saddles' heights over their two ends within 0.008 eV of this program's on average (1.0% of their mean size), and 0.04 eV at worst."], "search": "The learned potential PET-MAD relaxed 72 starts, and then 32 changes to the lowest. Some were set aside, as it bonded to a spectator (12 starts). Another learned potential relaxed the lowest again. DFT relaxed 5 of the proposed structures.", "reaction": "0.5 H2(g) → H*", "its_energy_eV": {"covered": {"rev-vdW-DF2": -0.48, "r²SCAN+rVV10": -0.65, "optB88-vdW": -0.43, "RPBE": -0.33, "range": "0.32 eV, 68% of their mean size (0.22 eV without RPBE)", "signs": "agree"}, "clean": {"rev-vdW-DF2": -0.74, "r²SCAN+rVV10": -0.85, "optB88-vdW": -0.68, "RPBE": -0.6}}, "rise_from_the_clean_face_eV": {"rev-vdW-DF2": 0.26, "r²SCAN+rVV10": 0.21, "optB88-vdW": 0.25, "RPBE": 0.27, "range": "0.06 eV, 24% of their mean size (0.05 eV without RPBE)", "signs": "agree"}, "in_rev-vdW-DF2": {"bonded": "H to 1 Al and 2 Co", "bonded_on_the_clean_face": "H to 2 Co", "bonds_to_the_slab_Å": {"H1–Co(s)": [1.66, 1.72], "H1–Al(s)": [1.82]}, "bader_charge_e": -0.46, "work_function_eV": {"the_layer_alone": 5.31, "with_it": 5.3}, "wavenumbers_cm-1": "905 1052 1259", "to_the_nearest_spectators_Å": ["H1–Cl(l) 2.62", "H1–Cl(l) 3.07", "H1–Cl(l) 3.33"], "structure_Å": "H1 0.00 0.00 0.68; Al(s) 1.29 -1.01 -0.12; Co(s) -1.17 -0.95 -0.15; Co(s) 0.44 1.34 -0.20; Cl(l) -2.31 -0.39 1.83; Cl(l) 0.79 2.80 1.67; Cl(l) 3.12 -0.12 1.83"}, "run_times": ["a search for a fragment's layers with the learned potential PET-MAD (80 atoms): 1,915 s on 16 vCPUs (AMD EPYC).", "anneals by molecular dynamics, and relaxations with a learned potential, and not DFT (70 atoms): 101 s on one shared H100.", "relaxations with a learned potential, and not DFT, 2 runs (70 to 71 atoms): 1 to 2 s each on one shared H100.", "rev-vdW-DF2 relaxation of a slab in our DFT code, 9 runs (70 to 71 atoms): 36 to 140 s each on 16 vCPUs (AMD EPYC, Intel Xeon).", "rev-vdW-DF2 single point on a slab in our DFT code, with a search for lower electronic states, 3 runs (70 to 71 atoms): 55 to 877 s each on 16 vCPUs (AMD EPYC, Intel Xeon).", "a search for a fragment's poses with the learned potential PET-MAD (65 atoms): 48 s on 16 vCPUs (AMD EPYC).", "a search for a fragment's poses among spectators with the learned potential PET-MAD (71 atoms): 147 s on 16 vCPUs (AMD EPYC).", "r²SCAN+rVV10 single point on a slab in our DFT code, with a search for lower electronic states, 2 runs (70 to 71 atoms): 139 to 250 s each on 16 vCPUs (AMD EPYC, Intel Xeon).", "optB88-vdW single point on a slab in our DFT code, with a search for lower electronic states, 2 runs (70 to 71 atoms): 27 to 33 s each on 16 vCPUs (AMD EPYC).", "RPBE single point on a slab in our DFT code, with a search for lower electronic states, 2 runs (70 to 71 atoms): 23 to 32 s each on 16 vCPUs (AMD EPYC).", "rev-vdW-DF2 force constants of an adsorbate by finite differences in our DFT code (71 atoms): 176 s on 16 vCPUs (Intel Xeon)."]}